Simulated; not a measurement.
{"formula": "C7H7ClN2S", "space_group": "P-1", "property": "effective masses", "method": {"name": "r²SCAN+rVV10 without spin–orbit coupling or phonons, as the bare bands' conductivity masses, averaged over each edge's carriers at 300 K", "program": "The DFT code and BoltzTraP2 26.3.1"}, "notes": ["A carrier's mass is the harmonic mean over directions.", "The distance to the next band is the least at one k-point, among the states within 0.1 eV of the edge.", "Values are capped at 50 mₑ. A heavier mass is only rough, and the interpolation's noise can make it far too light.", "Coordinates of k are in the reciprocal axes of the conventional cell.", "The remaining notes are on the crystal's structure and ground state.", "In a crystal of molecules, the gap in r²SCAN+rVV10 was typically 35 to 45% narrower than by G₀W₀ in our tests."], "structure": {"cell": {"a": 5.308, "b": 8.54, "c": 9.124, "alpha": 103.26, "beta": 92.92, "gamma": 95.12}, "sites": [["C", "2i", 0.0741, 0.2874, 0.0245], ["C", "2i", 0.0902, 0.9419, 0.2374], ["C", "2i", 0.1336, 0.1582, 0.7685], ["C", "2i", 0.1539, 0.8077, 0.9799], ["C", "2i", 0.2188, 0.2729, 0.9011], ["C", "2i", 0.2324, 0.9234, 0.112], ["C", "2i", 0.3736, 0.2634, 0.5836], ["H", "2i", 0.1542, 0.0321, 0.3397], ["H", "2i", 0.1128, 0.4089, 0.6795], ["H", "2i", 0.2635, 0.7922, 0.8814], ["H", "2i", 0.3302, 0.4998, 0.5815], ["H", "2i", 0.3384, 0.028, 0.5993], ["H", "2i", 0.3969, 0.3476, 0.9074], ["H", "2i", 0.4083, 1.0005, 0.1185], ["N", "2i", 0.2679, 0.401, 0.6194], ["N", "2i", 0.2833, 0.1406, 0.643], ["S", "2i", 0.3853, 0.7586, 0.5331], ["Cl", "2i", 0.1927, 0.4242, 0.1911]], "relaxed_in": "r²SCAN+rVV10", "starting_structure": "a measured one from the Crystallography Open Database"}, "values": {"electron_mass_mₑ": 5.3, "electron_masses_by_direction_mₑ": {"at 8° from [11−1]": 2.7, "at 21° from [1−1−1]": 5.7, "at 30° from [101]": "over 50"}, "electron_density_of_states_mass_mₑ": 8.9, "effective_density_of_conduction_states_at_300_K_per_cm3": 6.6e+20, "conduction_bottom_at": "near k = (0.35, 0.02, 0.31)", "distance_to_the_next_conduction_band_eV": 0.06, "hole_mass_mₑ": 9.9, "hole_masses_by_direction_mₑ": {"at 10° from [101]": 8.0, "at 25° from [110]": 9.7, "at 21° from [1−1−1]": 13}, "hole_density_of_states_mass_mₑ": 13, "effective_density_of_valence_states_at_300_K_per_cm3": 1.2e+21, "valence_top_at": "zone-boundary point k = (0.5, 0, −0.5)", "distance_to_the_next_valence_band_eV": 0.01}, "ground_state": {"method": "r²SCAN+rVV10", "program": "dft", "energy_above_hull_meV_per_atom": 237, "magnetic_order": "none"}, "notes_on_the_results": {"notes": ["The conduction band comes within 0.02 eV of its bottom at the zone-boundary point k = (0.5, 0, −0.5) too.", "Electrons, whose edge lies at a point near k = (0.35, 0.02, 0.31): 2.69 mₑ at 8° from [11−1], 5.72 at 21° from [1−1−1] and 50 at 30° from [101], with a harmonic mean of 5.29. Their band comes within 0.02 eV of that edge at the zone-boundary point k = (0.5, 0, −0.5), where the gap counts as direct. Their density-of-states mass, with all bands and valleys, is 8.88 mₑ. At the edge's own wavevector, the next band lies 0.39 eV higher. Among the states within 0.1 eV of the edge, that vertical distance falls to about 0.06 eV."], "on_the_method": {"known_error": "We have no test on crystals of molecules or on bands as narrow as its electrons' and holes', whose masses depend strongly on the functional, and whose real carriers often hop as small polarons."}}, "run_times": {"this_property": ["r²SCAN+rVV10 single point with band energies, 6 runs (36 atoms, 30 k-points): from 5 s (bands at 2 k-points) to 19 s (bands at 320 k-points) on 16 vCPUs, summing to 72 s.", "BoltzTraP2, band interpolation and Boltzmann transport (36 atoms, 9 bands, 398 irreducible k-points): 8 s on 4 vCPUs (AMD EPYC).", "Together these used 20 vCPU-minutes."]}}